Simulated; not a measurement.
{"formula": "CuAuF5", "space_group": "C2/c", "property": "band gap and magnetic moments under pressure", "method": {"name": "r²SCAN+rVV10, from cells of slightly less and more volume with the shape and atoms relaxed, at 0 K", "program": "dft", "known_error": "In our tests of r²SCAN on nine mostly stiff crystals without moments, the gap's dE/d ln V was on average 1.0 eV from the measured one and its dE/dP 7 meV per GPa, though a soft crystal's error per GPa can be many times that, and those tests say nothing of a magnet's slopes."}, "notes": ["Its molecules, chains or layers are only weakly bound to one another, so the modulus, and any slope per GPa, is rough.", "The slopes leave out spin–orbit coupling, which can change them.", "The remaining notes are on the crystal's structure and ground state.", "Without a U, the gap in r²SCAN+rVV10 of a compound with moments on an open d shell can be several times too narrow.", "r²SCAN+rVV10 can choose the wrong magnetic order, or give one to a crystal that really has none."], "caution": "Some of these results are doubtful; see the notes after them.", "values": {"gap_slope_with_pressure_meV_per_GPa": -80.5, "gap_slope_with_log_volume_eV": 2.11, "least_direct_gap_slope_with_log_volume_eV": 1.67, "log_moment_slope_with_log_volume": 0.02, "hydrostatic_bulk_modulus_GPa": 26.2}, "structure": {"cell": {"a": 6.712, "b": 7.889, "c": 6.887, "beta": 92.76}, "sites": [["Cu", "4a", 0, 0, 0], ["Au", "4e", 0, 0.3803, 0.25], ["F", "4e", 0, 0.9003, 0.25], ["F", "8f", 0.127, 0.1934, 0.3938], ["F", "8f", 0.152, 0.448, 0.8937]], "relaxed_in": "r²SCAN+rVV10", "starting_structure": "a calculated one from the Alexandria database"}, "ground_state": {"method": "r²SCAN+rVV10", "program": "dft", "energy_above_hull_meV_per_atom": 59, "band_gap_eV": 1.52, "band_gap_with_spin_orbit_eV": 1.53, "magnetic_order": "antiferromagnetic"}, "notes_on_the_results": {"notes": ["With 2% less and more volume (steps of 0.02 in ln V), and the shape and atoms relaxed, in the same magnetic order, the pressure changes by +0.54 and −0.51 GPa, which is a bulk modulus of 26.2 GPa. Each 1% of volume changes a by 0.61%, b by 0.60% and c by −0.19%, and the angles too.", "The r²SCAN+rVV10 gap changes by −42 meV when squeezed and by +42 meV when stretched, so dE/d ln V is 2.11 eV and dE/dP is −80.5 meV per GPa.", "The least direct gap changes by −33 meV when squeezed and by +34 meV when stretched, so its dE/d ln V is 1.67 eV and its dE/dP is −63.7 meV per GPa.", "The integral of the spin density's size, which is 0.15 μB per atom, changes by −0.05% when squeezed and by +0.04% when stretched, so d ln m/d ln V is 0.02.", "In this method a strain lowers the structure's energy, so it is mechanically unstable, and these results are for it with its symmetry kept.", "The remaining notes are on the crystal's structure and ground state.", "Another structure of this formula, a measured one (COD 1510115) in space group P-1, lies 56 meV per atom below the crystal."]}, "run_times": {"this_property": ["r²SCAN+rVV10 relaxation in a fixed cell, 9 runs (28 atoms, 108 k-points, spin-polarised): from 35 s (2 steps) to 2.1 min (6 steps) on 16 vCPUs, summing to 10 min.", "r²SCAN+rVV10 single point with band energies, 3 runs (28 atoms, 108 k-points, bands at 58 k-points, spin-polarised): 62 to 91 s each on 16 vCPUs (Intel Xeon), summing to 3.9 min.", "Together these used 3.8 vCPU-hours."]}}